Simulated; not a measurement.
{"formula": "Y4MgS7", "space_group": "Cm", "property": "phonon spectrum", "method": {"name": "harmonic phonons by finite displacements in r²SCAN", "program": "Our DFT code for the forces and phonopy 4.13 for the interpolation, with our own scripts for the force constants and sums", "known_error": "In our tests of r²SCAN, 11 of 136 crystals with a measured structure had an imaginary mode, and in 7 crystals whose lowest mode was at 20i to 73i cm⁻¹, VASP's lay within 9 cm⁻¹ of it."}, "notes": ["The force constants are from frozen waves at 6 distinct wavevectors, on a superlattice that is at least 7 Å across.", "The LO–TO splitting is from Born charges and ε∞ found by perturbation theory in our DFT code with r²SCAN.", "The optical frequencies at Γ are without the shift of the longitudinal modes.", "The zone's boundary is listed only where a wave doubles the cell.", "The dispersion's lines are in the reciprocal axes of the conventional cell, and run from Γ up to the wave that doubles the primitive cell. A point with * is interpolated, which is least sure for the lowest branches, and can make a real mode imaginary. At ζ = 0 the longitudinal modes have their shift for that direction. On a superlattice under 10 Å across, a low mode with * can be off by half or more, as one was in our test of HfVGe.", "A negative frequency is an imaginary one.", "Wavevectors q are in the reciprocal axes of the conventional cell.", "The remaining notes are on the crystal's structure and ground state.", "The gap in r²SCAN is typically 20 to 30% too narrow, by our tests."], "caution": "Some of these results are doubtful; see the notes after them.", "structure": {"cell": {"a": 12.589, "b": 3.804, "c": 11.485, "beta": 105.22}, "sites": [["Y", "2a", 0, 0, 0], ["Y", "2a", 0.1176, 0, 0.4375], ["Y", "2a", 0.307, 0, 0.2018], ["Y", "2a", 0.6929, 0, 0.7961], ["Mg", "2a", 0.89, 0, 0.5844], ["S", "2a", 0.0378, 0, 0.7831], ["S", "2a", 0.2718, 0, 0.6515], ["S", "2a", 0.3394, 0, 0.953], ["S", "2a", 0.5048, 0, 0.516], ["S", "2a", 0.6602, 0, 0.0577], ["S", "2a", 0.7479, 0, 0.366], ["S", "2a", 0.9636, 0, 0.2211]], "relaxed_in": "r²SCAN", "starting_structure": "a calculated one from the Materials Project"}, "values": {"has_imaginary_modes": null, "highest_frequency_cm-1": 363, "optical_frequencies_at_gamma_cm-1": [32, 63, 83, 96, 99, 114, 122, 136, 137, 146, 159, 183, 187, 192, 197, 205, 211, 215, 216, 225, 228, 246, 249, 253, 257, 264, 272, 282, 293, 313, 318, 329, 337], "highest_longitudinal_frequency_at_gamma_cm-1": 363, "frequencies_at_zone_boundary_cm-1": {"q = (1, 0, 0)": [-5, 69, 73, 74, 81, 85, 87, 87, 99, 116, 128, 128, 150, 161, 168, 182, 187, 203, 208, 214, 216, 222, 225, 228, 243, 248, 256, 264, 265, 272, 294, 311, 329, 331, 339, 356], "q = (0, 0, 1/2)": [36, 39, 40, 45, 77, 83, 89, 98, 99, 118, 134, 137, 154, 165, 185, 187, 193, 201, 204, 212, 214, 216, 226, 232, 249, 256, 258, 264, 270, 276, 281, 308, 317, 326, 344, 354], "q = (1/2, 1/2, 1/2)": [39, 89, 95, 99, 102, 112, 120, 121, 132, 142, 148, 169, 172, 181, 182, 188, 200, 205, 218, 230, 237, 239, 245, 253, 255, 261, 265, 270, 274, 276, 283, 287, 294, 298, 323, 333], "q = (1/2, 1/2, 0)": [43, 91, 94, 101, 102, 113, 116, 126, 128, 139, 152, 166, 175, 179, 181, 187, 199, 204, 221, 232, 235, 242, 245, 249, 258, 262, 265, 266, 276, 277, 280, 288, 293, 309, 317, 332], "q = (1, 0, 1/2)": [51, 66, 70, 70, 77, 83, 87, 88, 90, 103, 129, 138, 152, 167, 172, 182, 188, 203, 205, 214, 216, 216, 227, 228, 243, 246, 254, 265, 273, 278, 280, 314, 323, 333, 348, 350]}, "dispersion_cm-1": {"(ζ, 0, 0)": {"ζ = 0": [0, 0, 0, 44, 63, 83, 97, 99, 118, 123, 136, 137, 146, 162, 183, 187, 192, 197, 205, 211, 215, 222, 225, 234, 249, 251, 255, 264, 272, 282, 293, 310, 318, 323, 337, 363], "ζ = 1/2*": [39, 45, 58, 70, 70, 80, 84, 91, 96, 118, 133, 134, 147, 164, 180, 184, 188, 204, 207, 212, 216, 223, 226, 229, 246, 246, 256, 264, 267, 277, 294, 310, 323, 328, 339, 360], "ζ = 1": [-5, 69, 73, 74, 81, 85, 87, 87, 99, 116, 128, 128, 150, 161, 168, 182, 187, 203, 208, 214, 216, 222, 225, 228, 243, 248, 256, 264, 265, 272, 294, 311, 329, 331, 339, 356]}, "(0, ζ, 0)": {"ζ = 0": [0, 0, 0, 32, 63, 83, 96, 99, 114, 122, 136, 138, 145, 159, 183, 189, 192, 197, 207, 215, 216, 223, 228, 246, 249, 253, 257, 257, 272, 282, 293, 313, 318, 329, 337, 356], "ζ = 1/2*": [39, 90, 98, 100, 104, 114, 117, 121, 132, 144, 153, 161, 168, 177, 182, 189, 201, 205, 225, 232, 240, 240, 245, 248, 255, 261, 263, 266, 276, 278, 281, 285, 292, 309, 318, 333], "ζ = 1": [-5, 69, 73, 74, 81, 85, 87, 87, 99, 116, 128, 128, 150, 161, 168, 182, 187, 203, 208, 214, 216, 222, 225, 228, 243, 248, 256, 264, 265, 272, 294, 311, 329, 331, 339, 356]}, "(0, 0, ζ)": {"ζ = 0": [0, 0, 0, 54, 63, 83, 97, 99, 115, 125, 137, 137, 146, 172, 183, 187, 193, 204, 205, 211, 215, 216, 225, 230, 249, 253, 257, 264, 269, 277, 283, 308, 316, 329, 336, 359], "ζ = 1/4*": [21, 22, 41, 52, 55, 86, 95, 98, 111, 125, 128, 137, 153, 168, 184, 187, 192, 204, 205, 212, 214, 216, 225, 231, 249, 255, 257, 264, 269, 276, 282, 308, 317, 327, 340, 357], "ζ = 1/2": [36, 39, 40, 45, 77, 83, 89, 98, 99, 118, 134, 137, 154, 165, 185, 187, 193, 201, 204, 212, 214, 216, 226, 232, 249, 256, 258, 264, 270, 276, 281, 308, 317, 326, 344, 354]}}, "density_of_states": {"bin_width_cm-1": 20, "percent_of_modes": [0, 2, 2, 3, 8, 7, 6, 6, 6, 7, 7, 9, 9, 11, 6, 4, 5, 2, 0], "percent_imaginary": "<0.1"}, "mean_frequency_cm-1": null, "zero_point_energy_meV_per_atom": null, "vibrational_entropy_J_per_K_mol_atoms": null, "isochoric_heat_capacity_J_per_K_mol_atoms": null}, "ground_state": {"method": "r²SCAN", "program": "our DFT code", "energy_above_hull_meV_per_atom": 24, "magnetic_order": "none"}, "notes_on_the_results": {"notes": ["It isn't settled whether any mode is imaginary. The lowest calculated mode is 5i cm⁻¹ at the zone-boundary point q = (1, 0, 0). That mode's stiffness is within the calculation's noise of zero. It has 55% of its kinetic energy on Y and 45% on S. S moves furthest.", "The sums over the modes don't count as values, since they need every mode to be real, which is in doubt. With every imaginary mode taken as a real one of the same size, the sums over the zone give a mean frequency of 199 cm⁻¹, a zero-point energy of 37.0 meV per atom, and at 298 K an entropy of 29.9 and a heat capacity of 22.9 J/(K·mol of atoms)."]}, "run_times": {"this_property": ["Our DFT code, r²SCAN single point (12 atoms, 128 k-points): 29 s on 4 vCPUs (AMD EPYC).", "Our DFT code, r²SCAN single point, 192 runs: from 6 s (12 atoms, 128 k-points) to 27 s (24 atoms, 64 k-points) on 16 vCPUs, summing to 51 min.", "Our DFT code, r²SCAN DFPT permittivity and Born charges with their ground state (12 atoms, 80 k-points, 240-point k-mesh for the density and further k-points of its own for the field's response): 37 s on 16 vCPUs (AMD EPYC).", "phonopy, phonon spectrum and thermal properties from given force constants (12 atoms): 5 s on 4 vCPUs (AMD EPYC).", "phonopy, phonon density of states from given force constants (12 atoms): 2 s on 4 vCPUs (AMD EPYC).", "phonopy, phonon dispersion from given force constants (12 atoms): 2 s on 4 vCPUs (AMD EPYC).", "Together these used 14 vCPU-hours."]}}